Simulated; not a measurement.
{"formula": "RhO2", "space_group": "P4_2/mnm", "property": "magnetic ordering temperature, exchange couplings and magnons", "method": {"name": "r²SCAN linear response, with a classical Monte Carlo", "program": "The DFT code and UppASD 6.0.2"}, "notes": ["These values belong to the calculated collinear order, which may well not be the real one, and another order would have others.", "The spins are turned slightly, with all the electrons free to relax, and the energy is mapped on E = −Σ J e·e over pairs of unit vectors, so a positive J favours parallel spins.", "The model leaves out anisotropy, which can hold a collinear order against a small gain.", "The Curie–Weiss temperature is much rougher than an ordering temperature, and can have the wrong sign where couplings compete.", "A coupling's neighbours are the number of such pairs that an atom of its first site has, on average.", "The remaining notes are on the crystal's structure and ground state.", "Without a U, r²SCAN can turn an insulating oxide or halide with moments into a metal.", "r²SCAN can give a metal moments that are too large, or that the real one lacks, and can choose the wrong order."], "caution": "Some of these results are doubtful; see the notes after them.", "values": {"curie_temperature_K": null, "mean_field_temperature_K": null, "curie_weiss_temperature_K": 130, "model_keeps_the_order": false, "magnon_bandwidth_meV": null, "mean_spins_with_what_they_induce_μB": {"Rh": 0.73}, "chief_couplings": [{"pair": "Rh–Rh", "distance_Å": 3.09, "neighbours": 2, "J_meV": 7.88}, {"pair": "Rh–Rh", "distance_Å": 3.53, "neighbours": 8, "J_meV": 5.18}, {"pair": "Rh–Rh", "distance_Å": 4.49, "neighbours": 4, "J_meV": 1.05}, {"pair": "Rh–Rh", "distance_Å": 5.62, "neighbours": 8, "J_meV": -1.71}, {"pair": "Rh–Rh", "distance_Å": 6.18, "neighbours": 2, "J_meV": 1.23}, {"pair": "Rh–Rh", "distance_Å": 6.36, "neighbours": 2, "J_meV": -1.22}, {"pair": "Rh–Rh", "distance_Å": 6.36, "neighbours": 2, "J_meV": -0.57}, {"pair": "Rh–Rh", "distance_Å": 7.07, "neighbours": 4, "J_meV": -3.43}, {"pair": "Rh–Rh", "distance_Å": 7.07, "neighbours": 4, "J_meV": -0.98}]}, "structure": {"cell": {"a": 4.495, "c": 3.089}, "sites": [["Rh", "2a", 0, 0, 0], ["O", "4f", 0.3063, 0.3063, 0]], "relaxed_in": "r²SCAN", "starting_structure": "a measured one from the Crystallography Open Database"}, "ground_state": {"method": "r²SCAN", "program": "dft", "energy_above_hull_meV_per_atom": 0, "magnetic_order": "ferromagnetic", "kind_of_order_is_decided_in_this_method": false}, "notes_on_the_results": {"notes": ["An oxide or a halide without a gap is often a false metal, whose couplings can be far from the real crystal's.", "In this calculation it is a metal. The moment on O (0.16 μB) counts as induced, and not as a spin. Induced moments are by Hirshfeld's partitioning.", "All of one atom's couplings add up to: Rh +33.5 meV. The model fades them out between 12 and 24 Å, and each sum is of the faded ones, though the chief couplings are given whole.", "Cooled in UppASD, the model ends in a spiral with a period of about 9.9 Å, 5.7 meV per spin below this order. That gain is 25.5% of the cooled state's energy. In that state the Rh–Rh pairs at 3.53 Å that are parallel in this order have a mean cosine of +0.14, and the Rh–Rh pairs at 7.07 Å that are parallel in this order have a mean cosine of −0.96.", "In a classical Monte Carlo (UppASD) the cooled state orders at 109 K, against 174 K in mean field. Since that state isn't the collinear order that was calculated, neither of its temperatures is given as a value. Couplings from small turns may not hold so far from the calculated order, so they suggest only that turning some spins would lower it. Moments this small change their size as they turn, which the model leaves out, so the temperatures may be wrong by a factor of two or more.", "The response is on a k-mesh of 1,458 points, with a smearing of 0.1 eV.", "A metal's distant couplings converge slowly. In our test on 142 metals of up to 16 atoms, by the force theorem, a k-mesh 1.5 times as fine, with the couplings faded out by 36 Å, changed the mean-field temperature by a median 1%. It changed those stiffnesses and magnon speeds that we would give as values by a median 3%, and one in ten by over 14%, and it reversed the order's stability against small turns in 9 of the metals.", "The remaining notes are on the crystal's structure and ground state.", "The magnetic order is undecided, since the lowest states are too close to rank with confidence.", "The ground state leaves out spin–orbit coupling, which is strong on Rh, and can change or remove the moments, and with them the order and any gap."]}, "run_times": {"this_property": ["r²SCAN single point (6 atoms, 216 k-points, spin-polarised, light settings): 6 s on 4 vCPUs (Intel Xeon).", "r²SCAN single point with exchange couplings (6 atoms, 1,458 k-points, spin-polarised): 6.4 min on 4 vCPUs (Intel Xeon).", "UppASD, classical Heisenberg Monte Carlo temperature scan with the model's ground state (2 spins and 1,878 couplings per cell, supercells of some thousands of spins): 9.5 min on 4 vCPUs (AMD EPYC).", "Together these used 64 vCPU-minutes."]}}